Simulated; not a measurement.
{"formula": "Ba2ZrO4", "space_group": "Pbam", "property": "lattice thermal conductivity", "of": {"temperature_K": 300}, "method": {"name": "harmonic phonons by finite displacements in r²SCAN", "program": "Our DFT code for the forces and phonopy 4.13 for the interpolation, with our own scripts for the force constants and sums", "known_error": "In our tests of r²SCAN, 11 of 136 crystals with a measured structure had an imaginary mode, and in 7 crystals whose lowest mode was at 20i to 73i cm⁻¹, VASP's lay within 9 cm⁻¹ of it."}, "notes": ["The remaining notes are on the crystal's structure and ground state.", "The gap in r²SCAN is typically 20 to 30% too narrow, by our tests."], "caution": "Some of these results are doubtful; see the notes after them.", "structure": {"cell": {"a": 6.436, "b": 10.703, "c": 3.453}, "sites": [["Ba", "4g", 0.0628, 0.3228, 0], ["Zr", "2b", 0, 0, 0.5], ["O", "4g", 0.1985, 0.0474, 0], ["O", "4h", 0.1279, 0.8227, 0.5]], "relaxed_in": "r²SCAN", "starting_structure": "a guess, made by putting other elements into a known structure and scaling its cell"}, "values": {"conductivity_W_per_m_K": null}, "ground_state": {"method": "r²SCAN", "program": "our DFT code", "energy_above_hull_meV_per_atom": 120, "magnetic_order": "none"}, "notes_on_the_results": {"notes": ["No conductivity was calculated, since the Boltzmann equation needs every phonon to be real.", "There are imaginary modes at 4 of the 9 wavevectors that were calculated. The lowest calculated mode is 59i cm⁻¹ at Γ. It has 71% of its kinetic energy on Zr and 21% on O, and moves the atoms mostly along c. Zr moves furthest. So the crystal would distort at 0 K, unless zero-point motion prevents it. Heat can make such a structure stable, which harmonic phonons can't show.", "The remaining notes are on the crystal's structure and ground state.", "The crystal lies 120 meV per atom above another structure of this formula, a measured one (COD 1534861) in space group I4/mmm."]}, "run_times": {"this_property": ["Our DFT code, r²SCAN single point, 17 runs (14 atoms, 48 k-points): 15 to 20 s each on 4 vCPUs (AMD EPYC), summing to 5.0 min.", "Our DFT code, r²SCAN single point, 68 runs: from 9 s (28 atoms, 24 k-points) to 21 s (56 atoms, 12 k-points) on 16 vCPUs (AMD EPYC), summing to 15 min.", "Our DFT code, r²SCAN DFPT permittivity and Born charges with their ground state (14 atoms, 48 k-points, further k-points of its own for the field's response): 12 s on 16 vCPUs (AMD EPYC).", "phonopy, phonon spectrum and thermal properties from given force constants (14 atoms): 4 s on 4 vCPUs (Intel Xeon).", "phonopy, phonon density of states from given force constants (14 atoms): 2 s on 4 vCPUs (Intel Xeon).", "Together these used 4.4 vCPU-hours."]}}